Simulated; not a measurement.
{"formula": "La3SnO6", "space_group": "Cmc2_1", "property": "electric field gradients and quadrupole couplings", "method": {"name": "r²SCAN", "program": "dft", "known_error": "In our tests on 74 crystals, 83 quadrupole couplings of various elements lay typically 10% from the measured ones, and within 25% four times in five, though small ones can be far off."}, "notes": ["The gradients are for atoms at rest. Vzz is the tensor's principal value of largest size. A coupling is the size of eQVzz/h, for the isotope's tabulated quadrupole moment Q (Stone, IAEA, INDC(NDS)-0833, 2021). A site's number counts its element's sites in the structure's order.", "Spin–orbit coupling is left out, which can move the gradients at and beside Sn. In our tests it moved some heavy elements' by next to nothing, and Bi's in Bi₂Se₃ by over half."], "caution": "Some of these results are doubtful; see the notes after them.", "values": {"sites": {"La1": {"Vzz_1e21_V_per_m2": -11.0, "asymmetry": 0.56, "Vzz_axis": "at 16° to its shortest bond (to O)", "isotope": "139La", "quadrupole_coupling_size_MHz": 55.0, "highest_NQR_line_MHz": 11.4}, "La2": {"Vzz_1e21_V_per_m2": 12.9, "asymmetry": 0.83, "Vzz_axis": "at 71° to its shortest bond (to O)", "isotope": "139La", "quadrupole_coupling_size_MHz": 64.4, "highest_NQR_line_MHz": 12.8}, "Sn": {"Vzz_1e21_V_per_m2": -7.78, "asymmetry": 0.95}, "O1": {"Vzz_1e21_V_per_m2": 5.85, "asymmetry": 0.26, "isotope": "17O", "quadrupole_coupling_size_MHz": 3.62, "highest_NQR_line_MHz": 1.07}, "O2": {"Vzz_1e21_V_per_m2": 7.67, "asymmetry": 0.32, "isotope": "17O", "quadrupole_coupling_size_MHz": 4.75, "highest_NQR_line_MHz": 1.4}, "O3": {"Vzz_1e21_V_per_m2": 6.45, "asymmetry": 0.05, "isotope": "17O", "quadrupole_coupling_size_MHz": 3.99, "highest_NQR_line_MHz": 1.2}, "O4": {"Vzz_1e21_V_per_m2": -0.78, "asymmetry": 0.81, "isotope": "17O", "quadrupole_coupling_size_MHz": 0.481, "highest_NQR_line_MHz": 0.131}}}, "structure": {"cell": {"a": 9.49, "b": 11.815, "c": 5.884}, "sites": [["La", "4a", 0, 0.1029, 0], ["La", "8b", 0.1983, 0.3914, 0.0483], ["Sn", "4a", 0, 0.335, 0.5611], ["O", "4a", 0, 0.273, 0.2232], ["O", "4a", 0, 0.4793, 0.7962], ["O", "8b", 0.1515, 0.2461, 0.7365], ["O", "8b", 0.1596, 0.0117, 0.2748]], "relaxed_in": "r²SCAN", "starting_structure": "a calculated one from the Alexandria database"}, "ground_state": {"method": "r²SCAN", "program": "dft", "energy_above_hull_meV_per_atom": 118, "magnetic_order": "none"}, "notes_on_the_results": {"notes": ["At Sn, O1, O2, O3 and O4, a coarser mesh of k-points may change the gradient by up to a quarter, or by 0.04 × 10²¹ V/m² where it is small.", "Where the asymmetry is near 1, Vzz's sign and axis say little.", "The remaining notes are on the crystal's structure and ground state.", "The ground state's bands, in r²SCAN, touch or overlap only slightly, and that functional can close a real gap."]}, "run_times": {"this_property": ["r²SCAN single point with electric field gradients, 2 runs (20 atoms): 39 s (288 k-points) and 57 s (588 k-points) on 16 vCPUs (AMD EPYC)."]}}